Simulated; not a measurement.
{"series": "A molecule breaks one of a surface atom's bonds (the etchant: HF; the proton's relay: H₂O; the surface: α-cristobalite SiO₂(101) with 4.9 single silanols per nm²; the site: 1; the bond: to *O (a back bond); the atom's bonds to the solid: 1; the added atom: Si through O)", "what_changes": "the atom's end groups", "about": "These values are gathered from the members' own records, and the series may have further members that aren't given here. A pair of members is compared in the methods that have both. The methods disagree on it if two put it in opposite orders, each by more than any stated margin, and it's otherwise too close to tell if one is within that margin. Signs are counted likewise. A percentage is null where the mean size is within the margin. Agreement between methods doesn't show that they're right.", "quantities": [{"quantity": "the barrier from the lowest earlier minimum on the surface to the saddle, in eV", "methods_and_checks": ["Plane-wave PAW DFT on slabs in VASP 6.6.1, with no zero-point terms. A learned potential proposed the structures, r²SCAN+rVV10 converged them, and any other method is a single point on those. Where 17 saddles from the same search were set against experiments, mostly for small molecules on silicon and metals, r²SCAN+rVV10's energy from the gas was off by 0.38 eV on average (70% of their mean size), and too low in 16. Against seven measured activation energies of eliminations from silanes, halodisilanes and germanes in the gas, r²SCAN+rVV10 with zero-point terms was off by 0.18 eV on average (8%), and missed our mark on the changes between like reactions (0.28 eV off, or about 100% of their mean size). On those molecules ωB97M-V (7%) and CCSD(T) (5%) met our marks. The highest step of one atom's removal didn't predict the measured activation energies of eight whole etches of Si and SiO₂, and missed our mark. Three of those, all by halogens or their atoms, had a stage for which no path to a stable product was found, and the other five were off by 0.8 eV on average (about 80%). These checks, and any counts of repeated searches, are from calculations in our DFT code, another code. The quickest 26 of 28 steps that were searched afresh in both codes had the same sort of outcome, though in one a search found only a part of the path. Their r²SCAN+rVV10 barriers and other energies differed by a mean 0.018 eV (under 2%), and by at most 0.05 eV but for two reaction energies (0.13 and 0.28 eV), whose searches probably found different products. The other 2 weren't compared. RPBE has no dispersion term, so can put a state that dispersion binds, as it does a large adsorbed molecule, far too high. The methods' agreement is therefore also counted without it. A value “on a cluster” is a hybrid's on the slab, corrected to the named method on a cluster that is cut from it, and so isn't independent of that hybrid's."]}, {"quantity": "the largest rise on the whole way from the reactants to the products, any desorption included, in eV", "methods_and_checks": ["Plane-wave PAW DFT on slabs in VASP 6.6.1, with no zero-point terms. A learned potential proposed the structures, r²SCAN+rVV10 converged them, and any other method is a single point on those. Where 17 saddles from the same search were set against experiments, mostly for small molecules on silicon and metals, r²SCAN+rVV10's energy from the gas was off by 0.38 eV on average (70% of their mean size), and too low in 16. Against seven measured activation energies of eliminations from silanes, halodisilanes and germanes in the gas, r²SCAN+rVV10 with zero-point terms was off by 0.18 eV on average (8%), and missed our mark on the changes between like reactions (0.28 eV off, or about 100% of their mean size). On those molecules ωB97M-V (7%) and CCSD(T) (5%) met our marks. The highest step of one atom's removal didn't predict the measured activation energies of eight whole etches of Si and SiO₂, and missed our mark. Three of those, all by halogens or their atoms, had a stage for which no path to a stable product was found, and the other five were off by 0.8 eV on average (about 80%). These checks, and any counts of repeated searches, are from calculations in our DFT code, another code. The quickest 26 of 28 steps that were searched afresh in both codes had the same sort of outcome, though in one a search found only a part of the path. Their r²SCAN+rVV10 barriers and other energies differed by a mean 0.018 eV (under 2%), and by at most 0.05 eV but for two reaction energies (0.13 and 0.28 eV), whose searches probably found different products. The other 2 weren't compared. RPBE has no dispersion term, so can put a state that dispersion binds, as it does a large adsorbed molecule, far too high. The methods' agreement is therefore also counted without it. A value “on a cluster” is a hybrid's on the slab, corrected to the named method on a cluster that is cut from it, and so isn't independent of that hybrid's."]}, {"quantity": "the saddle's energy from the gas, in eV", "methods_and_checks": ["Plane-wave PAW DFT on slabs in VASP 6.6.1, with no zero-point terms. A learned potential proposed the structures, r²SCAN+rVV10 converged them, and any other method is a single point on those. Where 17 saddles from the same search were set against experiments, mostly for small molecules on silicon and metals, r²SCAN+rVV10's energy from the gas was off by 0.38 eV on average (70% of their mean size), and too low in 16. Against seven measured activation energies of eliminations from silanes, halodisilanes and germanes in the gas, r²SCAN+rVV10 with zero-point terms was off by 0.18 eV on average (8%), and missed our mark on the changes between like reactions (0.28 eV off, or about 100% of their mean size). On those molecules ωB97M-V (7%) and CCSD(T) (5%) met our marks. The highest step of one atom's removal didn't predict the measured activation energies of eight whole etches of Si and SiO₂, and missed our mark. Three of those, all by halogens or their atoms, had a stage for which no path to a stable product was found, and the other five were off by 0.8 eV on average (about 80%). These checks, and any counts of repeated searches, are from calculations in our DFT code, another code. The quickest 26 of 28 steps that were searched afresh in both codes had the same sort of outcome, though in one a search found only a part of the path. Their r²SCAN+rVV10 barriers and other energies differed by a mean 0.018 eV (under 2%), and by at most 0.05 eV but for two reaction energies (0.13 and 0.28 eV), whose searches probably found different products. The other 2 weren't compared. RPBE has no dispersion term, so can put a state that dispersion binds, as it does a large adsorbed molecule, far too high. The methods' agreement is therefore also counted without it. A value “on a cluster” is a hybrid's on the slab, corrected to the named method on a cluster that is cut from it, and so isn't independent of that hybrid's."]}, {"quantity": "the adsorption energy, in eV", "methods_and_checks": ["Plane-wave PAW DFT on slabs in VASP 6.6.1, with no zero-point terms. A learned potential proposed the structures, r²SCAN+rVV10 converged them, and any other method is a single point on those. Where 17 saddles from the same search were set against experiments, mostly for small molecules on silicon and metals, r²SCAN+rVV10's energy from the gas was off by 0.38 eV on average (70% of their mean size), and too low in 16. Against seven measured activation energies of eliminations from silanes, halodisilanes and germanes in the gas, r²SCAN+rVV10 with zero-point terms was off by 0.18 eV on average (8%), and missed our mark on the changes between like reactions (0.28 eV off, or about 100% of their mean size). On those molecules ωB97M-V (7%) and CCSD(T) (5%) met our marks. The highest step of one atom's removal didn't predict the measured activation energies of eight whole etches of Si and SiO₂, and missed our mark. Three of those, all by halogens or their atoms, had a stage for which no path to a stable product was found, and the other five were off by 0.8 eV on average (about 80%). These checks, and any counts of repeated searches, are from calculations in our DFT code, another code. The quickest 26 of 28 steps that were searched afresh in both codes had the same sort of outcome, though in one a search found only a part of the path. Their r²SCAN+rVV10 barriers and other energies differed by a mean 0.018 eV (under 2%), and by at most 0.05 eV but for two reaction energies (0.13 and 0.28 eV), whose searches probably found different products. The other 2 weren't compared. RPBE has no dispersion term, so can put a state that dispersion binds, as it does a large adsorbed molecule, far too high. The methods' agreement is therefore also counted without it. A value “on a cluster” is a hybrid's on the slab, corrected to the named method on a cluster that is cut from it, and so isn't independent of that hybrid's."], "members": [{"r²SCAN+rVV10": -1.5, "CCSD(T) on a cluster": -1.35, "HSE06-D3(BJ)": -1.37, "rev-vdW-DF2": -1.38, "RPBE": -0.6, "ωB97M-V on a cluster": -1.39}, {"r²SCAN+rVV10": -1.41, "CCSD(T) on a cluster": -1.21, "HSE06-D3(BJ)": -1.32, "rev-vdW-DF2": -1.31, "RPBE": -0.74, "ωB97M-V on a cluster": -1.26}, {"r²SCAN+rVV10": -1.44, "CCSD(T) on a cluster": -1.24, "HSE06-D3(BJ)": -1.37, "rev-vdW-DF2": -1.36, "RPBE": -0.85, "ωB97M-V on a cluster": -1.3}, {"note": "Its own record lists a doubt. Its path starts with one bond already parted, for which no saddle was located.", "r²SCAN+rVV10": -1.39, "CCSD(T) on a cluster": -1.19, "HSE06-D3(BJ)": -1.3, "rev-vdW-DF2": -1.29, "RPBE": -0.74, "ωB97M-V on a cluster": -1.24}]}, {"quantity": "the reaction energy, in eV", "methods_and_checks": ["Plane-wave PAW DFT on slabs in VASP 6.6.1, with no zero-point terms. A learned potential proposed the structures, r²SCAN+rVV10 converged them, and any other method is a single point on those. Where 17 saddles from the same search were set against experiments, mostly for small molecules on silicon and metals, r²SCAN+rVV10's energy from the gas was off by 0.38 eV on average (70% of their mean size), and too low in 16. Against seven measured activation energies of eliminations from silanes, halodisilanes and germanes in the gas, r²SCAN+rVV10 with zero-point terms was off by 0.18 eV on average (8%), and missed our mark on the changes between like reactions (0.28 eV off, or about 100% of their mean size). On those molecules ωB97M-V (7%) and CCSD(T) (5%) met our marks. The highest step of one atom's removal didn't predict the measured activation energies of eight whole etches of Si and SiO₂, and missed our mark. Three of those, all by halogens or their atoms, had a stage for which no path to a stable product was found, and the other five were off by 0.8 eV on average (about 80%). These checks, and any counts of repeated searches, are from calculations in our DFT code, another code. The quickest 26 of 28 steps that were searched afresh in both codes had the same sort of outcome, though in one a search found only a part of the path. Their r²SCAN+rVV10 barriers and other energies differed by a mean 0.018 eV (under 2%), and by at most 0.05 eV but for two reaction energies (0.13 and 0.28 eV), whose searches probably found different products. The other 2 weren't compared. RPBE has no dispersion term, so can put a state that dispersion binds, as it does a large adsorbed molecule, far too high. The methods' agreement is therefore also counted without it. A value “on a cluster” is a hybrid's on the slab, corrected to the named method on a cluster that is cut from it, and so isn't independent of that hybrid's."], "members": [{"r²SCAN+rVV10": -0.16, "CCSD(T) on a cluster": 0.0, "HSE06-D3(BJ)": -0.01, "rev-vdW-DF2": -0.13, "RPBE": -0.52, "ωB97M-V on a cluster": -0.04}, {"r²SCAN+rVV10": -0.06, "CCSD(T) on a cluster": 0.07, "HSE06-D3(BJ)": 0.07, "rev-vdW-DF2": -0.05, "RPBE": -0.36, "ωB97M-V on a cluster": 0.04}, {"r²SCAN+rVV10": -0.04, "CCSD(T) on a cluster": 0.06, "HSE06-D3(BJ)": 0.06, "rev-vdW-DF2": -0.04, "RPBE": -0.34, "ωB97M-V on a cluster": 0.04}, {"note": "Its own record lists a doubt.", "r²SCAN+rVV10": 0.01, "CCSD(T) on a cluster": 0.08, "HSE06-D3(BJ)": 0.09, "rev-vdW-DF2": -0.02, "RPBE": -0.26, "ωB97M-V on a cluster": 0.08}]}]}